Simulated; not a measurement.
{"formula": "NiTa2O6", "space_group": "P4_2/mnm", "property": "relaxed structure and ground state", "method": {"name": "revPBE+D3", "program": "dft", "in_general": "The crystal is relaxed with density functional theory in a plane-wave PAW code, using revPBE+D3, with spin. That is revPBE, a GGA functional, with the D3(BJ) correction for dispersion forces. DFT starts from a learned potential's guess (PET-MAD or PET-OMat) where that lies near the starting structure, and from the starting structure too where the guess goes far. A few collinear magnetic orders are tried wherever a moment survives, and the relaxation keeps the starting symmetry unless such an order lowers it. All this is at 0 K, for perfectly ordered crystals, without zero-point energy, spin–orbit coupling or a Hubbard U."}, "caution": "Some of these results are doubtful; see the notes after them.", "structure": {"cell": {"a": 4.756, "c": 9.093}, "sites": [["Ni", "2a", 0, 0, 0], ["Ta", "4e", 0, 0, 0.331], ["O", "4f", 0.3087, 0.3087, 0], ["O", "8j", 0.2968, 0.2968, 0.3265]], "relaxed_in": "revPBE+D3", "starting_structure": "a measured one from the Crystallography Open Database", "before_relaxation": {"space_group": "P4_2/mnm", "cell": {"a": 4.722, "c": 9.15}, "sites": [["Ni", "2a", 0, 0, 0], ["Ta", "4e", 0, 0, 0.3316], ["O", "4f", 0.307, 0.307, 0], ["O", "8j", 0.297, 0.297, 0.327]]}}, "values": {"volume_Å3_per_atom": 11.42, "density_g_per_cm3": 8.34, "formation_energy_eV_per_atom": -2.254, "band_gap_eV": 1.54, "least_direct_gap_eV": 1.56, "magnetic_order": "antiferromagnetic", "net_spin_moment_μB_per_formula_unit": 0.0, "largest_atomic_spin_moment_μB": 1.55}, "measured": ["Measured at an unlisted temperature: a = 4.722 Å and c = 9.150 Å (Müller-Buschbaum and Wichmann, Zeitschrift für anorganische und allgemeine Chemie, 1986; COD 2002356). The relaxed volume is 0.8% larger. In the measured cell, the relaxed fractional coordinates put every atom within 0.02 Å of its measured place."], "notes_on_the_results": {"notes": ["Relaxed NiTa₂O₆: space group P4_2/mnm, 18 atoms in the primitive cell, 11.42 Å³ per atom, 8.34 g/cm³", "Neighbours: Ni has 6 O (2 at 2.08 and 4 at 2.09 Å) [NiO₆ octahedron, angles 82 to 98°]. Ta has 6 O (2 at 1.98 and 4 at 2.00 Å) [TaO₆ octahedron, angles 80 to 96°]. O1 has 2 Ta at 2.00 Å and 1 Ni at 2.08 Å. O2 has 2 Ta at 1.98 and 2.00 Å and 1 Ni at 2.09 Å. The shortest Ni–Ta distance is 3.01 Å and Ta–Ta 3.07 Å.", "Formation energy: −2.254 eV per atom, from ferromagnetic fcc Ni (space group Fm-3m), bcc Ta (space group Im-3m) and O₂ molecules.", "D3's coefficients for Ni aren't steady in this crystal. As its lengths go from 85% to 102%, their change moves D3's energy by 9.6 meV per atom, by the program s-dftd3. In our tests of HSE06+D3, crystals in which it moved by over 8 meV per atom typically came out 2% larger in volume than in r²SCAN+rVV10, and others 3% smaller. So this cell and its energy may be false.", "Magnetism: antiferromagnetic, with no net moment. Spins are opposed in half of the Ni–Ni pairs at 4.76 Å and in half at 5.65 Å. The spins form (100) layers 2.4 Å apart, two up and two down. The moments within atomic spheres, whose radii are about 0.4 of each atom's shortest bond and so grow with it, are Ni ±1.55, O1 ±0.03, O2 ±0.05 μB.", "This is the lowest state found from six collinear starts. On the structure relaxed from parallel spins, rougher runs with fewer k-points give the states these energies in meV per Ni, by the share of Ni–Ni pairs that are opposed: this order (half at 4.76 Å and half at 5.65 Å), −14.0; none at 4.76 Å and all at 5.65 Å, −0.3; none at 4.76 Å and half at 5.65 Å, −0.2; parallel, 0; all at 4.76 Å and half at 5.65 Å, +0.3. With the full k-points, and relaxed only where that promised a gain, this state lies 13.8 meV per Ni below parallel spins. Relaxing this order promised next to no gain, so its structure is the one to which the parallel start relaxed. The list leaves out the state without moments, which lies at +926.", "Band gap (revPBE+D3): 1.54 eV, indirect. The least direct gap is 1.56 eV. That is in the zone of the magnetic cell, which is twice as large as the crystal's primitive cell and folds its bands."], "on_the_method": {"caveats": ["D3's coefficients for Ni aren't steady in this crystal. As its lengths go from 85% to 102%, their change moves D3's energy by 9.6 meV per atom, by the program s-dftd3. In our tests of HSE06+D3, crystals in which it moved by over 8 meV per atom typically came out 2% larger in volume than in r²SCAN+rVV10, and others 3% smaller. So this cell and its energy may be false.", "D3's coefficients change steeply with this crystal's size, which may have given it a false cell, energy, modulus or magnetic order."]}}, "run_times": {"this_calculation": ["revPBE+D3 single point, 10 runs: from 4 s (18 atoms, 36 k-points, light settings) to 64 s (18 atoms, 192 k-points, spin-polarised) on 4 vCPUs (AMD EPYC), summing to 5.1 min.", "revPBE+D3 single point (36 atoms, 96 k-points, spin-polarised): 20 s on 16 vCPUs (AMD EPYC).", "revPBE+D3 relaxation (18 atoms, 75 k-points, spin-polarised, 6 steps): 93 s on 4 vCPUs (AMD EPYC).", "revPBE+D3 single point with band energies, 3 runs (36 atoms, 96 k-points, spin-polarised): from 1.7 min (bands at 17 k-points) to 2.5 min (bands at 39 k-points) on 16 vCPUs (AMD EPYC), summing to 6.7 min.", "s-dftd3, D3 dispersion energies at several volumes (18 atoms): 1 s on 4 vCPUs (AMD EPYC).", "Together these used 2.3 vCPU-hours."]}}